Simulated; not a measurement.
{"formula": "Tb3Fe5O12", "space_group": "Ia-3d", "property": "the elastic constants, and the bulk, shear and Young's moduli", "method": {"name": "small strains, starting from the crystal as relaxed in PBE", "program": "our DFT code", "run_in": "PBE", "as_run": ["Our DFT code strained the relaxed crystal, in PBE."], "in_general": "The cell is strained slightly along each independent direction, its atoms are relaxed, and the elastic constants are read from the stresses, in the ground state's own method and magnetic order. The moduli are Hill's means for a dense polycrystal at 0 K. They say how a perfect crystal gives at first, and nothing of when it yields or breaks. Our DFT code, VASP or ABINIT gives the forces and stresses, and our own scripts fit the constants to them. Outside our DFT code they also relax the atoms, and they correct VASP's stress for its cutoff.", "caveats": ["Our PAW files hold the 4f electrons of Tb in the core, as those of a trivalent ion, so its 4f moments and levels are left out unless a method treats that shell by name."]}, "notes": ["Our DFT code strained the relaxed crystal, in PBE."], "values": {"bulk_modulus_in_GPa": 147, "shear_modulus_in_GPa": 67, "Young's_modulus_in_GPa": 174}, "structure": {"cell": {"a": 12.448}, "sites": [["Tb", "24c", 0.125, 0, 0.25], ["Fe", "16a", 0, 0, 0], ["Fe", "24d", 0.375, 0, 0.25], ["O", "96h", 0.0276, 0.056, 0.6503]], "relaxed_in": "PBE", "starting_structure": "a measured one from the Crystallography Open Database"}, "notes_on_the_results": {"notes": ["Elastic constants in GPa (atoms relaxed under strains of about 1%): C₁₁ = 236, C₁₂ = 103, C₄₄ = 66.7.", "A polycrystal, by Hill's mean: bulk modulus 147 GPa, shear modulus 66.6 GPa, Young's modulus 174 GPa, Poisson's ratio 0.30."]}, "run_times": {"this_calculation": ["Our DFT code, PBE relaxation in a fixed cell for the elastic constants, 3 runs (80 atoms, 4×4×4 k-mesh, spin-polarised): from 2.6 min (3 steps) to 20 min (6 steps) on 16 vCPUs (AMD EPYC), summing to 36 min."]}}